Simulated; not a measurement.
{"formula": "KMgTiBr6", "space_group": "Cc", "property": "band gap", "method": {"name": "HSE06, without phonons or spin–orbit coupling", "program": "dft", "known_error": "In our tests on 44 magnetic insulators of 3d metals, HSE06 missed the measured gap, mostly an edge of absorption, by 0.7 eV on average, and was usually too wide."}, "notes": ["Excitations within a partly filled d shell can absorb light far below this gap.", "Coordinates of k are in the reciprocal axes of the conventional cell.", "The remaining notes are on the crystal's structure and ground state.", "The crystal's structure is within 0.1 Å of space group P-31c.", "r²SCAN+U+rVV10 can choose the wrong magnetic order, or give one to a crystal that really has none.", "A U can give moments to a compound with one d electron that really has none, as it does the metal SrVO₃, and VO₂, whose ions really pair.", "With a U, an order of the d orbitals can distort a crystal far more than it really does."], "caution": "The crystal's structure or ground state is in some doubt; see the notes after the results.", "structure": {"cell": {"a": 6.811, "b": 11.814, "c": 13.973, "beta": 90.1}, "sites": [["K", "4a", 0, 0.0006, 0], ["Mg", "4a", 0.0048, 0.3351, 0.75], ["Ti", "4a", 0.0006, 0.3329, 0.25], ["Br", "4a", 0.1285, 0.4969, 0.1406], ["Br", "4a", 0.1813, 0.1861, 0.1433], ["Br", "4a", 0.1918, 0.183, 0.6426], ["Br", "4a", 0.3122, 0.3157, 0.3569], ["Br", "4a", 0.3192, 0.3129, 0.8594], ["Br", "4a", 0.3703, 0.005, 0.8571]], "relaxed_in": "r²SCAN+U+rVV10 (U = 1.4 eV on Ti)", "starting_structure": "a calculated one from the Alexandria database"}, "values": {"band_gap_eV": 2.65, "gap_type": "direct", "valence_top_at": "zone-boundary point k = (0, 1, 0)", "conduction_bottom_at": "zone-boundary point k = (0, 1, 0)", "least_direct_gap_eV": 2.65, "sizes_of_the_largest_moments_within_atomic_spheres_μB": {"Ti": 0.87}}, "ground_state": {"method": "r²SCAN+U+rVV10", "program": "dft", "energy_above_hull_meV_per_atom": 21, "band_gap_eV": 1.71, "magnetic_order": "ferromagnetic", "kind_of_order_is_decided_in_this_method": false}, "notes_on_the_results": {"notes": ["Both edges belong to the majority spin.", "The remaining notes are on the crystal's structure and ground state.", "The crystal's relaxation began in space group P-31c with 18 atoms in the primitive cell, and didn't keep that symmetry.", "The magnetic order is undecided, since the lowest states are too close to rank with confidence."]}, "run_times": {"this_property": ["HSE06 single point with band energies (18 atoms, 18 k-points, bands at 6 k-points, spin-polarised): 97 s on 32 vCPUs (Intel Xeon)."]}}